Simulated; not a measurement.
{"material": "amorphous TiZrO₄ on Ge", "family": "amorphous insulators on silicon, germanium and other cubic channels", "design": {"channel": "Ge", "host": "Ti", "guest": "Zr", "share": 0.5, "nitrogen": 0}, "what": "one cell of amorphous TiZrO₄", "formula": "Ti17Zr17O68", "method": "Quenched from the melt with the learned potential PET-MAD, which also gave the vibrations, and relaxed with its cell in r²SCAN (our DFT code). The gap with vibrations is from one snapshot, so its difference from the gap at rest is noisy. A gap is at Γ. It passes over one filled level for every 20 anions, and up to as many empty ones that are spread over fewer than ten atoms. The optical permittivity is from r²SCAN in VASP.", "check_against_measurements": {"summary": "This method failed its check, against internal photoemission from one group on 12 channels and photoemission from seven groups on silicon. Between channels, a change in the insulator's conduction edge over the channel's valence edge was 0.68 eV off (root mean square), where 0.5 was allowed and predicting no change gives 0.70. A change of insulator was 0.69 eV off for electrons, against 0.64, and 0.87 for holes, against 0.92. Without silica, both were about twice as far off as predicting no change. Against internal photoemission, the conduction edges of insulators other than silica lay 0.5 eV too low on silicon, on average, and 0.5 eV too high on germanium. Barriers for holes were 0.7 eV too high on average, and Al₂O₃'s and HfO₂'s on silicon 0.9 to 2.3 eV too high. Nine of the alloy channels weren't compared, SiGe among them. The channel's gap, which the barrier for electrons subtracts, is unchecked, as are the density, the permittivity and the bonds.", "properties": {}}, "caveats": ["By our own rule, a cell is partly crystallised if its cations' strongest Bragg peak is over half a perfect crystal's. Glassy ones have 0.15 to 0.4 of it, and some lie between.", "The hybrid's gaps of these glasses can miss those of real films by about 2 eV either way. Silica's is 9.9 eV against a measured 8.9 (Afanas'ev and Stesmans, 2000)."], "quench_ps": 14.1, "partly_crystallised": false, "density_g_cm3": 4.28, "optical_permittivity_zz": 4.651, "gap_ev": {"r2scan": 3.615, "hse06": 4.848, "dielectric_dependent_pbe0": 5.274, "dielectric_dependent_pbe0_with_vibrations": 5.057}, "cations": {"Ti": {"anions_around": 5.294, "median_bond_angstrom": 1.921}, "Zr": {"anions_around": 6.529, "median_bond_angstrom": 2.123}}, "largest_force_left_ev_angstrom": 0.049, "structure_from_learned_potential": {"lattice_angstrom": [[11.041, 0.0, 0.0], [0.0, 11.041, 0.0], [0.0, 0.0, 11.041]], "sites_fractional": [["O", 0.4824, 0.2545, 0.2457], ["Ti", 0.3017, 0.5286, 0.7056], ["Ti", 0.076, 0.3241, 0.5731], ["O", 0.6065, 0.0465, 0.7816], ["Ti", 0.701, 0.9069, 0.737], ["O", 0.6417, 0.3642, 0.4335], ["O", 0.2717, 0.0203, 0.1132], ["Ti", 0.5955, 0.6004, 0.0477], ["O", 0.7302, 0.7386, 0.6763], ["O", 0.3929, 0.4799, 0.5464], ["Zr", 0.8712, 0.1605, 0.1136], ["O", 0.9797, 0.7638, 0.806], ["O", 0.8578, 0.993, 0.7338], ["O", 0.798, 0.9757, 0.1476], ["O", 0.7009, 0.9318, 0.5713], ["Zr", 0.8433, 0.6801, 0.913], ["O", 0.5257, 0.7427, 0.5292], ["O", 0.7563, 0.0929, 0.3994], ["Zr", 0.1684, 0.1421, 0.9596], ["O", 0.5987, 0.2153, 0.9427], ["O", 0.9172, 0.3266, 0.0584], ["Ti", 0.7105, 0.4814, 0.3306], ["O", 0.1405, 0.8124, 0.6155], ["O", 0.2231, 0.257, 0.5913], ["O", 0.729, 0.616, 0.414], ["O", 0.2987, 0.4397, 0.2663], ["O", 0.7927, 0.3403, 0.8431], ["O", 0.5873, 0.4366, 0.9479], ["O", 0.9472, 0.8112, 0.2913], ["O", 0.7109, 0.2193, 0.1893], ["Zr", 0.2302, 0.5202, 0.4173], ["Zr", 0.316, 0.6933, 0.9297], ["Zr", 0.5846, 0.3168, 0.1013], ["O", 0.3478, 0.1262, 0.8799], ["O", 0.8274, 0.1091, 0.9356], ["O", 0.2721, 0.1848, 0.33], ["O", 0.9585, 0.6908, 0.5362], ["Zr", 0.0888, 0.8296, 0.4353], ["O", 0.0222, 0.4259, 0.7033], ["Ti", 0.0502, 0.7505, 0.1595], ["O", 0.0269, 0.0537, 0.0435], ["O", 0.6581, 0.6295, 0.8807], ["O", 0.2079, 0.7375, 0.0753], ["O", 0.4351, 0.6003, 0.0261], ["O", 0.3967, 0.3188, 0.0471], ["Zr", 0.1475, 0.0714, 0.249], ["Ti", 0.7166, 0.1778, 0.8227], ["O", 0.5419, 0.8333, 0.7726], ["O", 0.1929, 0.6121, 0.8145], ["Zr", 0.0317, 0.6296, 0.6947], ["Ti", 0.9596, 0.3905, 0.8631], ["O", 0.0928, 0.4069, 0.4324], ["Zr", 0.9367, 0.9487, 0.9036], ["Zr", 0.7931, 0.7631, 0.5041], ["O", 0.1809, 0.5624, 0.594], ["Ti", 0.3079, 0.8604, 0.151], ["O", 0.849, 0.5502, 0.7785], ["O", 0.3136, 0.0147, 0.6542], ["Zr", 0.8418, 0.0837, 0.5667], ["Zr", 0.5298, 0.8734, 0.3953], ["O", 0.4201, 0.6299, 0.7636], ["O", 0.4677, 0.2416, 0.5089], ["O", 0.7138, 0.8508, 0.3477], ["O", 0.9911, 0.5219, 0.9537], ["Zr", 0.5874, 0.1634, 0.3663], ["Ti", 0.3158, 0.2959, 0.2022], ["O", 0.4015, 0.8215, 0.282], ["O", 0.6247, 0.7507, 0.1126], ["Ti", 0.5298, 0.3839, 0.5675], ["O", 0.773, 0.8537, 0.8957], ["Zr", 0.4572, 0.9655, 0.8748], ["Ti", 0.6837, 0.4727, 0.8032], ["O", 0.8525, 0.4382, 0.2705], ["Ti", 0.9196, 0.4871, 0.1222], ["Ti", 0.5609, 0.6893, 0.678], ["Ti", 0.8491, 0.9532, 0.3112], ["O", 0.9628, 0.0904, 0.2691], ["O", 0.3133, 0.3922, 0.7902], ["O", 0.3008, 0.8511, 0.8271], ["O", 0.7425, 0.1976, 0.6598], ["Ti", 0.2011, 0.9217, 0.7203], ["O", 0.7937, 0.5777, 0.0659], ["O", 0.6216, 0.527, 0.6524], ["Zr", 0.3099, 0.1234, 0.5069], ["O", 0.4068, 0.8427, 0.017], ["O", 0.0325, 0.5914, 0.1838], ["O", 0.1497, 0.88, 0.2427], ["O", 0.5698, 0.0042, 0.2529], ["Ti", 0.6399, 0.9166, 0.1279], ["O", 0.0763, 0.2695, 0.8808], ["O", 0.982, 0.1954, 0.5509], ["O", 0.959, 0.7969, 0.0334], ["O", 0.4737, 0.0311, 0.4549], ["O", 0.1779, 0.6833, 0.376], ["O", 0.5755, 0.9928, 0.007], ["O", 0.1018, 0.0092, 0.826], ["Zr", 0.4379, 0.2913, 0.8691], ["O", 0.1732, 0.2309, 0.1281], ["O", 0.5593, 0.333, 0.7316], ["O", 0.1752, 0.0021, 0.4334], ["O", 0.9188, 0.9246, 0.4766], ["O", 0.6102, 0.485, 0.1879]]}, "structure_after_r2scan": {"lattice_angstrom": [[11.038, 0.115, -0.158], [0.115, 11.225, 0.046], [-0.158, 0.046, 10.813]], "sites_fractional": [["O", 0.4796, 0.257, 0.2469], ["Ti", 0.3076, 0.536, 0.7008], ["Ti", 0.0804, 0.3205, 0.5809], ["O", 0.5982, 0.0504, 0.7774], ["Ti", 0.6952, 0.9145, 0.7324], ["O", 0.6433, 0.3614, 0.438], ["O", 0.2667, 0.0199, 0.1102], ["Ti", 0.6029, 0.6033, 0.0501], ["O", 0.7362, 0.7414, 0.6841], ["O", 0.3893, 0.4813, 0.5409], ["Zr", 0.8632, 0.1619, 0.1093], ["O", 0.9746, 0.7597, 0.8068], ["O", 0.8572, 0.9831, 0.7274], ["O", 0.7939, 0.9789, 0.1424], ["O", 0.692, 0.9284, 0.5634], ["Zr", 0.8368, 0.6907, 0.909], ["O", 0.5382, 0.7413, 0.5293], ["O", 0.7581, 0.0879, 0.3966], ["Zr", 0.1638, 0.1342, 0.9571], ["O", 0.5935, 0.2227, 0.9461], ["O", 0.9097, 0.3252, 0.0535], ["Ti", 0.7181, 0.4774, 0.3374], ["O", 0.147, 0.8115, 0.6164], ["O", 0.2258, 0.246, 0.6036], ["O", 0.7374, 0.6103, 0.4212], ["O", 0.2896, 0.4347, 0.2619], ["O", 0.7938, 0.3373, 0.8296], ["O", 0.6082, 0.4435, 0.957], ["O", 0.9501, 0.8127, 0.2896], ["O", 0.7083, 0.223, 0.1922], ["Zr", 0.2242, 0.5198, 0.4125], ["Zr", 0.3177, 0.6937, 0.9339], ["Zr", 0.5811, 0.3247, 0.1034], ["O", 0.3396, 0.1243, 0.8788], ["O", 0.8188, 0.112, 0.9268], ["O", 0.2717, 0.1818, 0.3301], ["O", 0.9618, 0.6921, 0.5394], ["Zr", 0.0911, 0.8316, 0.4355], ["O", 0.0242, 0.4283, 0.7032], ["Ti", 0.0552, 0.7455, 0.1637], ["O", 0.0209, 0.054, 0.0428], ["O", 0.6535, 0.6366, 0.8758], ["O", 0.2116, 0.7375, 0.0809], ["O", 0.442, 0.5996, 0.0282], ["O", 0.3937, 0.3221, 0.0414], ["Zr", 0.144, 0.0711, 0.249], ["Ti", 0.7027, 0.187, 0.8128], ["O", 0.5414, 0.8375, 0.7691], ["O", 0.1961, 0.6134, 0.8153], ["Zr", 0.0338, 0.6238, 0.7015], ["Ti", 0.9599, 0.3852, 0.8647], ["O", 0.0972, 0.4006, 0.437], ["Zr", 0.9327, 0.949, 0.9042], ["Zr", 0.7951, 0.7593, 0.5066], ["O", 0.1792, 0.566, 0.5911], ["Ti", 0.3083, 0.8635, 0.1537], ["O", 0.8489, 0.5484, 0.7867], ["O", 0.3272, 0.0088, 0.662], ["Zr", 0.8493, 0.0818, 0.564], ["Zr", 0.5398, 0.881, 0.4026], ["O", 0.4199, 0.6402, 0.7617], ["O", 0.4641, 0.2454, 0.5094], ["O", 0.7179, 0.8467, 0.3438], ["O", 0.0048, 0.5071, 0.9593], ["Zr", 0.5886, 0.1657, 0.3683], ["Ti", 0.3113, 0.293, 0.1995], ["O", 0.4036, 0.8317, 0.2901], ["O", 0.6306, 0.7541, 0.1082], ["Ti", 0.5289, 0.3813, 0.5672], ["O", 0.7675, 0.8615, 0.8979], ["Zr", 0.4493, 0.9627, 0.8655], ["Ti", 0.6897, 0.475, 0.8075], ["O", 0.8569, 0.4345, 0.2716], ["Ti", 0.9239, 0.4849, 0.1207], ["Ti", 0.567, 0.6897, 0.6851], ["Ti", 0.8489, 0.9509, 0.308], ["O", 0.9599, 0.0889, 0.2682], ["O", 0.3203, 0.4013, 0.7871], ["O", 0.2939, 0.8503, 0.8293], ["O", 0.734, 0.1869, 0.6476], ["Ti", 0.2008, 0.9255, 0.7162], ["O", 0.8005, 0.58, 0.062], ["O", 0.6166, 0.524, 0.6572], ["Zr", 0.3134, 0.1205, 0.5097], ["O", 0.4074, 0.8421, 0.0194], ["O", 0.0346, 0.5888, 0.1871], ["O", 0.1504, 0.8837, 0.2447], ["O", 0.5716, 0.0065, 0.253], ["Ti", 0.6357, 0.9189, 0.1239], ["O", 0.0741, 0.2623, 0.8721], ["O", 0.9808, 0.1982, 0.559], ["O", 0.96, 0.7963, 0.035], ["O", 0.4783, 0.038, 0.4569], ["O", 0.172, 0.6838, 0.3692], ["O", 0.565, 0.9984, 0.0034], ["O", 0.0967, 0.0055, 0.8231], ["Zr", 0.4287, 0.2799, 0.8643], ["O", 0.1693, 0.2281, 0.1244], ["O", 0.5619, 0.3232, 0.7345], ["O", 0.1745, 0.0046, 0.4403], ["O", 0.9202, 0.9228, 0.4786], ["O", 0.6141, 0.4892, 0.1953]]}, "run_times": ["r²SCAN and HSE06 on the channel's crystal in our DFT code (8 atoms): 44 s on 16 vCPUs (Intel Xeon).", "melt, quench and vibrations of the glass with PET-MAD, 6 runs (102 atoms): 2,194 to 2,391 s each on 4 vCPUs (AMD EPYC).", "r²SCAN relaxation of the glass in our DFT code, 6 runs (102 atoms): 197 to 499 s each on 16 vCPUs (AMD EPYC, Intel Xeon).", "levels of the glass in our DFT code, once with HSE06 and twice with dielectric-dependent PBE0, 6 runs (102 atoms): 235 to 351 s each on 16 vCPUs (AMD EPYC, Intel Xeon).", "melt and quench of the insulator on the channel with PET-MAD, 10 runs (230 atoms): 621 to 3,960 s each on 16 vCPUs (AMD EPYC, Intel Xeon).", "r²SCAN relaxation of the stack in our DFT code, 10 runs (230 atoms): 264 to 500 s each on 16 vCPUs (AMD EPYC, Intel Xeon)."]}